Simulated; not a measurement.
{"formula": "Ca2MgWN4", "space_group": "Pmn2_1", "property": "refractive index and optical absorption", "method": {"name": "r²SCAN by independent particles, moved to HSE06's gap, without excitons, local fields, phonons or spin–orbit coupling", "program": "dft", "known_error": "In our tests on 54 crystals with direct gaps over 1.2 eV, it missed the refractive index measured below the gap by 3% on average, while Abbe numbers were about a quarter too high, and absorption near the edge was often only half the measured."}, "notes": ["If p, d or f levels of W form a band edge, spin–orbit coupling mixes them, which can brighten a weak or forbidden transition, though not one that parity forbids, and can shrink the spread between polarisations.", "The onsets share the error of HSE06's gap. In our tests on 150 semiconductors to which it gave 1 to 4 eV, HSE06 missed the measured gap by 0.3 eV on average, and was up to about 1 eV too narrow in ionic ones.", "Coordinates of k are in the reciprocal axes of the conventional cell.", "The remaining notes are on the crystal's structure and ground state.", "The gap in r²SCAN is typically 20 to 30% too narrow, by our tests."], "structure": {"cell": {"a": 7.071, "b": 6.418, "c": 5.427}, "sites": [["Ca", "4b", 0.2471, 0.1762, 0], ["Mg", "2a", 0, 0.3476, 0.4828], ["W", "2a", 0, 0.6616, 0.9754], ["N", "2a", 0, 0.3936, 0.104], ["N", "2a", 0, 0.6379, 0.6376], ["N", "4b", 0.2273, 0.8069, 0.0517]], "relaxed_in": "r²SCAN", "starting_structure": "a calculated one from the Alexandria database"}, "values": {"refractive_index_at_long_wavelengths": 2.21, "electronic_permittivity": 4.89, "refractive_index_at_589_nm": 2.3, "refractive_index_at_589_nm_by_polarisation": {"along a": 2.31, "along b": 2.29, "along c": 2.28}, "birefringence_at_long_wavelengths": 0.022, "birefringence_at_589_nm": 0.031, "abbe_number": 20, "onset_of_direct_absorption_at_1_per_μm_eV": 4.0, "onset_above_band_gap_eV": 0.31, "onset_of_direct_absorption_at_10_per_μm_eV": 4.49, "direct_absorption_at_589_nm_per_μm": 0, "efficiency_of_an_ideal_solar_cell_0.5_μm_thick_by_direct_absorption_percent": 0.0}, "ground_state": {"method": "r²SCAN", "program": "dft", "energy_above_hull_meV_per_atom": 35, "magnetic_order": "none"}, "notes_on_the_results": {"notes": ["Every transition is moved up by 0.73 eV, which makes the least direct gap 3.83 eV, as in HSE06. The band gap in HSE06 is 3.69 eV, and without phonons nothing is absorbed between the two.", "The transition across r²SCAN's least direct gap, at the zone-boundary point k = (0, 0.5, 0), is forbidden or nearly so: its Kane energy 2|p|²/m is under 0.01 eV. The first transition at that point whose mean Kane energy is 1 eV or more lies 1.10 eV higher.", "Some polarisation reaches 1 per μm at 3.97 eV, and at 4.31 eV all of them do, a spread of 0.33 eV. By axis, it is first reached at 3.97 eV along a, 4.31 eV along b and 4.21 eV along c.", "Up to 11 eV, the mean ε₂, smoothed, has peaks of 7.7 at 5.4 eV, 6.6 at 7.3 eV and 6.9 at 7.9 eV."]}, "run_times": {"this_property": ["HSE06 single point with band energies (16 atoms, 54 k-points, bands at 7 k-points): 40 s on 16 vCPUs (AMD EPYC).", "r²SCAN single point with independent-particle optics, 2 runs (16 atoms, 72 k-points): 36 s (1 k-point for the optics, 57 empty bands) and 4.7 min (82 empty bands) on 4 vCPUs (AMD EPYC).", "Together these used 32 vCPU-minutes."]}}